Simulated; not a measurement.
{"formula": "CaLaCo4Si2", "space_group": "P-6m2", "property": "Bader charges", "method": {"name": "r²SCAN, with Bader's analysis of the density", "program": "our DFT code", "known_error": "In our tests on over 100 crystals, our DFT code's and VASP's mean charges of an element differed by 0.01 e in the median, and by about 0.3 e at most, in perchlorates, where our DFT code's match a calculation with all the electrons."}, "notes": ["A Bader charge is not an oxidation state: in a salt it's usually smaller, and in an alloy it also counts how the atoms share the space.", "Our own script averages the atoms' charges, and gives any maximum of the density on a bond between two like atoms of a non-metal or metalloid to those atoms.", "Electrons between the atoms, as in an electride, count as an atom's unless the density has a maximum there.", "The remaining notes are on the crystal's structure and ground state.", "r²SCAN puts the magnetic metals Cr, Fe and Co too low in energy beside many of their compounds, so one that has been made can seem unstable, most of all where that element is among its competing phases.", "r²SCAN can give a metal moments that are too large, or that the real one lacks, and can choose the wrong order."], "caution": "The crystal's structure or ground state is in some doubt; see the notes after the results.", "structure": {"cell": {"a": 4.046, "c": 10.33}, "sites": [["Ca", "1a", 0, 0, 0], ["La", "1d", "1/3", "2/3", 0.5], ["Co", "2g", 0, 0, 0.2653], ["Co", "2h", "1/3", "2/3", 0.2239], ["Si", "2i", "2/3", "1/3", 0.2543]], "relaxed_in": "r²SCAN", "starting_structure": "a calculated one from the Open Quantum Materials Database"}, "values": {"mean_charges_e": {"Ca": 1.38, "La": 1.37, "Co": -0.46, "Si": -0.46}, "mean_basin_volumes_Å3": {"Ca": 15.6, "La": 24.6, "Co": 16.4, "Si": 20.4}}, "ground_state": {"method": "r²SCAN", "program": "our DFT code", "energy_above_hull_meV_per_atom": 82, "magnetic_order": "antiferromagnetic", "kind_of_order_is_decided_in_this_method": false}, "notes_on_the_results": {"notes": ["The remaining notes are on the crystal's structure and ground state.", "The magnetic order is undecided, since the lowest states are too close to rank with confidence."]}, "run_times": {"this_property": ["Our DFT code, r²SCAN single point with Bader charges (16 atoms, 432 k-points, spin-polarised): 51 s on 16 vCPUs (AMD EPYC)."]}}